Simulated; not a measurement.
{"formula": "PbTe", "space_group": "Fm-3m", "property": "point defect", "of": {"defect": "O on Te's site"}, "method": {"name": "HSE06 supercell at one k-point, with the atoms held where r²SCAN+rVV10 left them after a search in PBEsol, and corrected for its size", "program": "VASP 6.6.1, with our DFT code for the band gap and the permittivities, and pydefect 0.10.1 for the correction", "known_error": "This sort of defect wasn't checked systematically, but donors' levels deeper than 0.1 eV were 0.3 eV from measured ones on average, and anion vacancies' 0.5 eV."}, "notes": ["Charges from +2 to −2 were calculated, in a supercell of 54 atoms whose images lie 13.8 Å apart. There, at one mean-value k-point, away from Γ, VASP relaxed 19 defect structures with PBEsol, and then, with r²SCAN+rVV10, the best at each charge that the defect held. A relaxation stops, often at its first step in the second functional, once it is predicted to gain under 4 meV more in the first or 8 meV in the second, and that gain is counted. One that runs out of steps may have up to 50 meV left. The size correction (after Kumagai and Oba) uses a static permittivity of over 200.", "An electron that might trap itself beside it wasn't sought. Only the nearest neighbours are listed, so longer bonds may be left out.", "The remaining notes are on the crystal's structure and ground state.", "The ground state's two gaps alone don't show whether spin–orbit coupling has inverted the bands.", "Without spin–orbit coupling, the gap in r²SCAN+rVV10 of a compound of Pb, Bi or Po can be far wider than the real one, as it is in PbTe and Bi₂Te₃.", "With spin–orbit coupling a gap in r²SCAN+rVV10 is usually too narrow, unless the bands are inverted, so it needn't be nearer the real one than the gap without."], "caution": "The crystal's structure or ground state is in some doubt; see the notes after the results.", "values": {"host_band_gap_eV": 1.15, "stable_charges": [0], "transition_levels": []}, "structure": {"cell": {"a": 6.491}, "sites": [["Pb", "4a", 0, 0, 0], ["Te", "4b", 0.5, 0.5, 0.5]], "relaxed_in": "r²SCAN+rVV10", "starting_structure": "a calculated one from the Materials Project"}, "ground_state": {"method": "r²SCAN+rVV10", "program": "our DFT code", "energy_above_hull_meV_per_atom": 0, "magnetic_order": "none"}, "notes_on_the_results": {"notes": ["VASP then ran HSE06 on three of the defect's structures and on the perfect cell, with the atoms held. Those are the states that were stable in r²SCAN or might become so, and the hybrid hasn't tested any other charge. The valence-band top is the perfect cell's highest level, moved by r²SCAN's step from its k-point to the true top, and the gap of 1.1 eV is HSE06's by our DFT code. These values leave out spin–orbit coupling, which narrows the ground state's gap by 0.93 eV.", "The defect is neutral at every Fermi level, with no level found in the gap. No positive state was found to be stable in the gap. No negative state was found to be stable in the gap (though the crossing (0/−2) lies only 0.01 eV inside the conduction band).", "Counting from the valence-band top, the study from r²SCAN+rVV10's energies, in the same gap, has (0/−2) at 1.02 eV.", "At a charge of 0, it has 3 Pb at 2.29 to 2.33 Å, where Te had 6 Pb at 3.25 Å (of which 3 Pb are now 4.03 to 4.17 Å away), and lies 0.9 Å off the site.", "The remaining notes are on the crystal's structure and ground state.", "The crystal's relaxation moved far from the starting structure.", "The crystal's relaxation began in space group Pnma with 8 atoms in the primitive cell, and ended within 0.03 Å of the higher symmetry of space group Fm-3m."]}, "run_times": {"this_property": ["Our DFT code, r²SCAN single point, 2 runs (2 atoms): 3 s (8×8×8 k-mesh) and 6 s (5×5×5 k-mesh) on 4 vCPUs (Intel Xeon).", "Our DFT code, r²SCAN single point with band energies, 3 runs (2 atoms): from 3 s (5×5×5 k-mesh, bands at 47 k-points) to 6 s (5×5×5 k-mesh, bands at 13 k-points) on 4 vCPUs, summing to 13 s.", "Our DFT code, HSE06 single point with band energies (2 atoms, 6×6×6 k-mesh, bands at 1 k-point): 8 s on 16 vCPUs (AMD EPYC).", "Our DFT code, r²SCAN DFPT Γ-point phonons, permittivity and Born charges with their ground state (2 atoms, 7×7×7 k-mesh, 11×11×11 k-mesh for the density and further k-points of its own for the field's response): 46 s on 4 vCPUs (AMD EPYC).", "Our DFT code, r²SCAN DFPT Γ-point phonons with their ground state (2 atoms, 11×11×11 k-mesh): 12 s on 4 vCPUs (AMD EPYC).", "pydefect, finite-size charge corrections, 21 runs: 2 to 4 s each on 4 vCPUs (AMD EPYC), summing to 59 s.", "Its runs, timed or not, include those on the perfect crystal, and the semilocal search for the defect's structures."]}}